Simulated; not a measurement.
{"series": "Ions by the loss of I from MI(CO)3, in the gas", "what_changes": "the central atom, M", "about": "These values are gathered from the members' own records, and the series may have further members that aren't given here. A pair of members is compared in the methods that have both. The methods disagree on it if two put it in opposite orders, each by more than any stated margin, and it's otherwise too close to tell if one is within that margin. Signs are counted likewise. A percentage is null where the mean size is within the margin. Agreement between methods doesn't show that they're right.", "quantities": [{"quantity": "the threshold at 0 K of dissociative attachment, with the electron on what is lost, in eV", "methods_and_checks": ["A threshold is the least energy that an electron has to bring for the parts at rest, with no barrier or resonance calculated, and a negative one means that the step gives out energy. Single points in PySCF, in a triple-zeta basis with diffuse functions (quadruple zeta for CCSD(T)), on ωB97X-D3(BJ) structures, with a shared spin–orbit shift and, unless the value is vertical, zero-point energy. A member may never have been made. Each ion has the lowest form that any start reached. Other isomers weren't searched for, and may lie lower. Thresholds of attachment aren't checked against measurements."], "members": [{"member": "e⁻ + MnI(CO)3 → Mn(CO)3 + I⁻", "note": "ωB97M-V is 0.43 eV from CCSD(T) for this value, so the main value is unsure. The double hybrid lies 0.73 eV outside the other functionals' range for this value. Either side may be wrong, as where one determinant describes a species badly. Its own record has more doubts.", "ωB97M-V": -0.08, "PBE0-D3(BJ)": -0.25, "r²SCAN-D4": 0.1, "B2GP-PLYP-D3(BJ)": 0.83, "CCSD(T)": 0.36}, {"member": "e⁻ + FeI(CO)3 → Fe(CO)3 + I⁻", "note": "The methods disagree on the spin of FeI(CO)3: the quartet is lower in ωB97M-V, by up to 0.02 eV. The relaxed FeI(CO)3 is taken as the doublet in every method. In the reference determinant of CCSD(T), Fe(CO)3 is a mixture of spins (⟨S²⟩ is 2.20, against 2.00 for a pure triplet), which makes CCSD(T) and B2GP-PLYP-D3(BJ) less sure.", "ωB97M-V": -0.43, "PBE0-D3(BJ)": -0.47, "r²SCAN-D4": -0.56, "B2GP-PLYP-D3(BJ)": -0.3, "CCSD(T)": -0.39}, {"member": "e⁻ + RuI(CO)3 → Ru(CO)3 + I⁻", "ωB97M-V": -0.35, "PBE0-D3(BJ)": -0.4, "r²SCAN-D4": -0.53, "B2GP-PLYP-D3(BJ)": -0.58, "CCSD(T)": -0.53}, {"member": "e⁻ + CoI(CO)3 → Co(CO)3 + I⁻", "note": "The methods disagree on the spin of CoI(CO)3: the singlet is lower in B2GP-PLYP-D3(BJ), by up to 0.24 eV. The relaxed CoI(CO)3 is taken as the triplet in every method. In the reference determinant of CCSD(T), Co(CO)3 is a mixture of spins (⟨S²⟩ is 1.08, against 0.75 for a pure doublet), which makes CCSD(T) and B2GP-PLYP-D3(BJ) less sure.", "ωB97M-V": -0.47, "PBE0-D3(BJ)": -0.55, "r²SCAN-D4": -0.72, "B2GP-PLYP-D3(BJ)": -0.22, "CCSD(T)": -0.56}, {"member": "e⁻ + RhI(CO)3 → Rh(CO)3 + I⁻", "ωB97M-V": -0.25, "PBE0-D3(BJ)": -0.24, "r²SCAN-D4": -0.3, "B2GP-PLYP-D3(BJ)": -0.16, "CCSD(T)": -0.18}, {"member": "e⁻ + IrI(CO)3 → Ir(CO)3 + I⁻", "ωB97M-V": 0.04, "PBE0-D3(BJ)": 0.03, "r²SCAN-D4": -0.09, "B2GP-PLYP-D3(BJ)": 0.18, "CCSD(T)": 0.07}], "agreement": {"margin": 0.05, "all methods": {"on_each_member's_sign": {"agree": 4, "disagree": 2}, "on_each_pair's_order": {"agree": 10, "disagree": 4, "too_close_to_tell": 1}}, "PBE0-D3(BJ) against ωB97M-V": {"on_each_member's_sign": {"agree": 5, "disagree": 0, "too_close_to_tell": 1}, "on_each_pair's_order": {"agree": 13, "disagree": 0, "too_close_to_tell": 2}, "mean_difference": -0.0567, "mean_absolute_difference_as_percent_of_the_mean_size": 22.2, "mean_absolute_difference_in_changes_between_members_as_percent_of_their_mean_size": 30.3}, "r²SCAN-D4 against ωB97M-V": {"on_each_member's_sign": {"agree": 4, "disagree": 1, "too_close_to_tell": 1}, "on_each_pair's_order": {"agree": 12, "disagree": 1, "too_close_to_tell": 2}, "mean_difference": -0.0933, "mean_absolute_difference_as_percent_of_the_mean_size": 56.8, "mean_absolute_difference_in_changes_between_members_as_percent_of_their_mean_size": 68.6}, "B2GP-PLYP-D3(BJ) against ωB97M-V": {"on_each_member's_sign": {"agree": 4, "disagree": 1, "too_close_to_tell": 1}, "on_each_pair's_order": {"agree": 11, "disagree": 3, "too_close_to_tell": 1}, "mean_difference": 0.215, "mean_absolute_difference_as_percent_of_the_mean_size": 108.0, "mean_absolute_difference_in_changes_between_members_as_percent_of_their_mean_size": 167.3}, "CCSD(T) against ωB97M-V": {"on_each_member's_sign": {"agree": 4, "disagree": 1, "too_close_to_tell": 1}, "on_each_pair's_order": {"agree": 11, "disagree": 2, "too_close_to_tell": 2}, "mean_difference": 0.0517, "mean_absolute_difference_as_percent_of_the_mean_size": 52.5, "mean_absolute_difference_in_changes_between_members_as_percent_of_their_mean_size": 97.0}}}, {"quantity": "the threshold at 0 K of dissociative ionisation, in eV", "methods_and_checks": ["A threshold is the least energy that an electron has to bring for the parts at rest, with no barrier or resonance calculated, and a negative one means that the step gives out energy. Single points in PySCF, in a triple-zeta basis with diffuse functions (quadruple zeta for CCSD(T)), on ωB97X-D3(BJ) structures, with a shared spin–orbit shift and, unless the value is vertical, zero-point energy. A member may never have been made. Each ion has the lowest form that any start reached. Other isomers weren't searched for, and may lie lower. The check that follows covers only the members that are marked as within it. On 16 measured thresholds of dissociative ionisation (of halomethanes, three hydrides and three carbonyls), ωB97M-V is off by a mean of 0.25 eV (2.1%), which passes the limit of 3% that was set beforehand, as do its trends."], "members": [{"member": "e⁻ + MnI(CO)3 → Mn(CO)3⁺ + I + 2 e⁻", "note": "ωB97M-V is 0.76 eV from CCSD(T) for this value, so the main value is unsure. CCSD(T) is unsure, since its triples move it by 1.38 eV for this value. Its own record has more doubts.", "ωB97M-V": 9.09, "PBE0-D3(BJ)": 9.4, "r²SCAN-D4": 10.4, "B2GP-PLYP-D3(BJ)": 10.21, "CCSD(T)": 9.85}, {"member": "e⁻ + FeI(CO)3 → Fe(CO)3⁺ + I + 2 e⁻", "note": "The methods disagree on the spin of FeI(CO)3: the quartet is lower in ωB97M-V, by up to 0.02 eV. The relaxed FeI(CO)3 is taken as the doublet in every method. ωB97M-V is 0.59 eV from CCSD(T) for this value, so the main value is unsure. Its own record has more doubts.", "ωB97M-V": 9.12, "PBE0-D3(BJ)": 9.55, "r²SCAN-D4": 10.28, "B2GP-PLYP-D3(BJ)": 9.92, "CCSD(T)": 9.71}, {"member": "e⁻ + RuI(CO)3 → Ru(CO)3⁺ + I + 2 e⁻", "ωB97M-V": 9.74, "PBE0-D3(BJ)": 10.04, "r²SCAN-D4": 10.16, "B2GP-PLYP-D3(BJ)": 10.13, "CCSD(T)": 9.94}, {"member": "e⁻ + CoI(CO)3 → Co(CO)3⁺ + I + 2 e⁻", "note": "The methods disagree on the spin of CoI(CO)3: the singlet is lower in B2GP-PLYP-D3(BJ), by up to 0.24 eV. The relaxed CoI(CO)3 is taken as the triplet in every method. ωB97M-V is 0.36 eV from CCSD(T) for this value, so the main value is unsure.", "ωB97M-V": 9.31, "PBE0-D3(BJ)": 9.64, "r²SCAN-D4": 10.1, "B2GP-PLYP-D3(BJ)": 9.68, "CCSD(T)": 9.68}, {"member": "e⁻ + RhI(CO)3 → Rh(CO)3⁺ + I + 2 e⁻", "ωB97M-V": 9.94, "PBE0-D3(BJ)": 10.24, "r²SCAN-D4": 10.42, "B2GP-PLYP-D3(BJ)": 10.37, "CCSD(T)": 10.16}, {"member": "e⁻ + IrI(CO)3 → Ir(CO)3⁺ + I + 2 e⁻", "ωB97M-V": 10.5, "PBE0-D3(BJ)": 10.76, "r²SCAN-D4": 10.87, "B2GP-PLYP-D3(BJ)": 10.84, "CCSD(T)": 10.61}], "agreement": {"margin": 0.05, "all methods": {"on_each_member's_sign": {"agree": 6, "disagree": 0}, "on_each_pair's_order": {"agree": 9, "disagree": 5, "too_close_to_tell": 1}}, "PBE0-D3(BJ) against ωB97M-V": {"on_each_member's_sign": {"agree": 6, "disagree": 0}, "on_each_pair's_order": {"agree": 14, "disagree": 0, "too_close_to_tell": 1}, "mean_difference": 0.322, "mean_absolute_difference_as_percent_of_the_mean_size": 3.3, "mean_absolute_difference_in_changes_between_members_as_percent_of_their_mean_size": 9.6}, "r²SCAN-D4 against ωB97M-V": {"on_each_member's_sign": {"agree": 6, "disagree": 0}, "on_each_pair's_order": {"agree": 9, "disagree": 4, "too_close_to_tell": 2}, "mean_difference": 0.755, "mean_absolute_difference_as_percent_of_the_mean_size": 7.9, "mean_absolute_difference_in_changes_between_members_as_percent_of_their_mean_size": 72.7}, "B2GP-PLYP-D3(BJ) against ωB97M-V": {"on_each_member's_sign": {"agree": 6, "disagree": 0}, "on_each_pair's_order": {"agree": 11, "disagree": 3, "too_close_to_tell": 1}, "mean_difference": 0.575, "mean_absolute_difference_as_percent_of_the_mean_size": 6.0, "mean_absolute_difference_in_changes_between_members_as_percent_of_their_mean_size": 52.6}, "CCSD(T) against ωB97M-V": {"on_each_member's_sign": {"agree": 6, "disagree": 0}, "on_each_pair's_order": {"agree": 12, "disagree": 1, "too_close_to_tell": 2}, "mean_difference": 0.375, "mean_absolute_difference_as_percent_of_the_mean_size": 3.9, "mean_absolute_difference_in_changes_between_members_as_percent_of_their_mean_size": 46.0}}}, {"quantity": "the threshold at 0 K of dissociative attachment, with the electron on what remains, in eV", "methods_and_checks": ["A threshold is the least energy that an electron has to bring for the parts at rest, with no barrier or resonance calculated, and a negative one means that the step gives out energy. Single points in PySCF, in a triple-zeta basis with diffuse functions (quadruple zeta for CCSD(T)), on ωB97X-D3(BJ) structures, with a shared spin–orbit shift and, unless the value is vertical, zero-point energy. A member may never have been made. Each ion has the lowest form that any start reached. Other isomers weren't searched for, and may lie lower. Thresholds of attachment aren't checked against measurements."], "members": [{"member": "e⁻ + MnI(CO)3 → Mn(CO)3⁻ + I", "note": "The methods disagree on the spin of Mn(CO)3⁻: the singlet is lower in B2GP-PLYP-D3(BJ), by up to 0.24 eV. The relaxed Mn(CO)3⁻ is taken as the triplet in every method. The double hybrid lies 1.35 eV outside the other functionals' range for this value. Either side may be wrong, as where one determinant describes a species badly. Its own record has more doubts.", "ωB97M-V": 1.75, "PBE0-D3(BJ)": 1.36, "r²SCAN-D4": 1.43, "B2GP-PLYP-D3(BJ)": 3.1, "CCSD(T)": 1.97}, {"member": "e⁻ + FeI(CO)3 → Fe(CO)3⁻ + I", "note": "The methods disagree on the spin of FeI(CO)3: the quartet is lower in ωB97M-V, by up to 0.02 eV. The relaxed FeI(CO)3 is taken as the doublet in every method. The methods disagree on the spin of Fe(CO)3⁻: the quartet is lower in B2GP-PLYP-D3(BJ), by up to 0.21 eV. The relaxed Fe(CO)3⁻ is taken as the doublet in every method. Its own record has more doubts.", "ωB97M-V": 1.14, "PBE0-D3(BJ)": 0.92, "r²SCAN-D4": 0.53, "B2GP-PLYP-D3(BJ)": 1.13, "CCSD(T)": 0.8}, {"member": "e⁻ + RuI(CO)3 → Ru(CO)3⁻ + I", "note": "ωB97M-V is 0.38 eV from CCSD(T) for this value, so the main value is unsure.", "ωB97M-V": 1.0, "PBE0-D3(BJ)": 0.76, "r²SCAN-D4": 0.48, "B2GP-PLYP-D3(BJ)": 0.35, "CCSD(T)": 0.62}, {"member": "e⁻ + CoI(CO)3 → Co(CO)3⁻ + I", "note": "The methods disagree on the spin of CoI(CO)3: the singlet is lower in B2GP-PLYP-D3(BJ), by up to 0.24 eV. The relaxed CoI(CO)3 is taken as the triplet in every method. ωB97M-V is 1.03 eV from CCSD(T) for this value, so the main value is unsure. Its own record has more doubts.", "ωB97M-V": 1.18, "PBE0-D3(BJ)": 0.9, "r²SCAN-D4": 0.17, "B2GP-PLYP-D3(BJ)": -2.29, "CCSD(T)": 0.15}, {"member": "e⁻ + RhI(CO)3 → Rh(CO)3⁻ + I", "ωB97M-V": 0.52, "PBE0-D3(BJ)": 0.41, "r²SCAN-D4": 0.18, "B2GP-PLYP-D3(BJ)": 0.05, "CCSD(T)": 0.37}, {"member": "e⁻ + IrI(CO)3 → Ir(CO)3⁻ + I", "ωB97M-V": 0.53, "PBE0-D3(BJ)": 0.41, "r²SCAN-D4": 0.2, "B2GP-PLYP-D3(BJ)": 0.31, "CCSD(T)": 0.41}], "agreement": {"margin": 0.05, "all methods": {"on_each_member's_sign": {"agree": 4, "disagree": 1, "too_close_to_tell": 1}, "on_each_pair's_order": {"agree": 8, "disagree": 3, "too_close_to_tell": 4}}, "PBE0-D3(BJ) against ωB97M-V": {"on_each_member's_sign": {"agree": 6, "disagree": 0}, "on_each_pair's_order": {"agree": 13, "disagree": 0, "too_close_to_tell": 2}, "mean_difference": -0.227, "mean_absolute_difference_as_percent_of_the_mean_size": 22.2, "mean_absolute_difference_in_changes_between_members_as_percent_of_their_mean_size": 23.1}, "r²SCAN-D4 against ωB97M-V": {"on_each_member's_sign": {"agree": 6, "disagree": 0}, "on_each_pair's_order": {"agree": 9, "disagree": 1, "too_close_to_tell": 5}, "mean_difference": -0.522, "mean_absolute_difference_as_percent_of_the_mean_size": 51.1, "mean_absolute_difference_in_changes_between_members_as_percent_of_their_mean_size": 54.2}, "B2GP-PLYP-D3(BJ) against ωB97M-V": {"on_each_member's_sign": {"agree": 4, "disagree": 1, "too_close_to_tell": 1}, "on_each_pair's_order": {"agree": 9, "disagree": 3, "too_close_to_tell": 3}, "mean_difference": -0.578, "mean_absolute_difference_as_percent_of_the_mean_size": 100.8, "mean_absolute_difference_in_changes_between_members_as_percent_of_their_mean_size": 318.8}, "CCSD(T) against ωB97M-V": {"on_each_member's_sign": {"agree": 6, "disagree": 0}, "on_each_pair's_order": {"agree": 10, "disagree": 3, "too_close_to_tell": 2}, "mean_difference": -0.3, "mean_absolute_difference_as_percent_of_the_mean_size": 36.6, "mean_absolute_difference_in_changes_between_members_as_percent_of_their_mean_size": 87.6}}}]}